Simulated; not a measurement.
{"formula": "CaAl2O4", "space_group": "P2_1/c", "property": "point defect", "of": {"defect": "Cl on O's site", "site": ["O", "4e", 0.4886, 0.6578, 0.5612]}, "method": {"name": "r²SCAN supercell at one k-point, searched from several starting structures in PBEsol, corrected for its size, and set against HSE06's band edges", "program": "VASP 6.6.1, with our DFT code for the band edges and the permittivity, and pydefect 0.10.1 for the correction", "known_error": "Twenty donors' levels were 0.15 eV from measured ones on average, but the seven deeper than 0.1 eV were 0.4 off and the worst 1.4; formation energies were 0.5 eV off for Schottky and Frenkel pairs, nearly all in halides, and a like calculation of neutral oxygen vacancies was 0.8 eV off."}, "notes": ["The remaining notes are on the crystal's structure and ground state.", "The measured crystal that matches it was made under high pressure, and may be only metastable at normal pressure.", "A real form can lie above another if it is made at high pressure or temperature. DFT can also misrank two forms, as r²SCAN puts rutile above anatase, and hcp Co above bcc.", "The gap in r²SCAN is typically 20 to 30% too narrow, by our tests."], "caution": "Some of these results are doubtful; see the notes after them.", "values": {"host_band_gap_eV": 6.26, "stable_charges": [1, -1], "transition_levels": [{"charges": "+1/-1", "above_valence_band_eV": 5.39, "below_conduction_band_eV": 0.87}], "formation_energy_with_fermi_level_at_valence_band_top_eV": {"+1": -1.46, "0": 4.62, "-1": 9.32}, "formation_energy_with_fermi_level_in_mid_gap_eV": 1.67, "growth_for_these_energies": {"favours_the_defect": "most", "chemical_potentials_from_elements_at_0_K_eV": {"Cl": -4.46, "O": -5.53}, "in_equilibrium_with": ["elemental Al", "solid CaAl₄O₇ from the Materials Project", "solid Ca₆Al₇O₁₆Cl from the Materials Project"]}}, "structure": {"cell": {"a": 7.937, "b": 8.604, "c": 10.274, "beta": 94.99}, "sites": [["Ca", "4e", 0.0008, 0.2141, 0.128], ["Ca", "4e", 0.4653, 0.2413, 0.1461], ["Al", "4e", 0.1787, 0.5559, 0.1388], ["Al", "4e", 0.2255, 0.0591, 0.3682], ["Al", "4e", 0.2934, 0.6081, 0.6162], ["Al", "4e", 0.304, 0.0976, 0.8901], ["O", "4e", 0.0212, 0.5156, 0.8301], ["O", "4e", 0.151, 0.7424, 0.0726], ["O", "4e", 0.2147, 0.0654, 0.0393], ["O", "4e", 0.23, 0.2442, 0.2921], ["O", "4e", 0.2712, 0.0777, 0.5376], ["O", "4e", 0.2844, 0.5752, 0.2974], ["O", "4e", 0.3495, 0.5665, 0.7824], ["O", "4e", 0.4886, 0.6578, 0.5612]], "relaxed_in": "r²SCAN", "starting_structure": "a measured one from the Crystallography Open Database"}, "ground_state": {"method": "r²SCAN", "program": "our DFT code", "energy_above_hull_meV_per_atom": 10, "magnetic_order": "none"}, "notes_on_the_results": {"notes": ["Charges from +1 to −1 were calculated, in a supercell of 112 atoms whose images lie 11.7 Å apart. There, at one mean-value k-point, away from Γ, VASP relaxed twelve defect structures with PBEsol, and then, with r²SCAN, the best at each charge that the defect held. A relaxation stops, often at its first step in the second functional, once it is predicted to gain under 4 meV more in the first or 8 meV in the second, and that gain is counted. One that runs out of steps may have up to 50 meV left. The size correction (after Kumagai and Oba) uses a static permittivity of 7.9 to 11.0 by axis. Of three sites it is on the one that is lowest at a charge of +1, by 0.10 and 0.20 eV in PBEsol. Its other charges were started only there, and on another site its levels may differ. Of the eight sites that O has, only three were calculated.", "Aligned by the mean electrostatic potential, HSE06's valence-band top lies 0.82 eV below r²SCAN's, and its conduction-band bottom 0.19 eV above r²SCAN's, whose gap is 5.26 eV with the supercell's settings. Unless it is said below, a deep level stays put while those edges move, so its depth changes by that edge's shift.", "The level (+1/−1) takes more than one electron at once (negative U), and there the charge 0 lies 0.69 eV higher.", "At a charge of +1, it has 2 Al at 2.28 to 2.63 Å and 2 Ca at 2.63 to 2.99 Å, where O had 2 Al at 1.75 Å and 2 Ca at 2.31 to 3.12 Å, and lies 0.5 Å off the site, and one Al atom has moved 0.9 Å away from the defect's site. At a charge of −1, it has 5 Al at 2.44 to 3.25 Å, 6 O at 2.66 to 2.96 Å and 3 Ca at 2.71 to 3.40 Å, where O had 2 Al at 1.75 Å, 2 Ca at 2.31 to 3.12 Å and 2 O at 2.72 to 2.83 Å, and lies 2.3 Å off the site.", "Cl₂ and O₂ are taken as no richer than at 1000 K and 1 bar, and all else is at 0 K. With the Fermi level less than 1.46 eV above the valence-band top its energy is below zero, so it would form until it had pushed the Fermi level back.", "At a charge of −1 it has moved so far that it is really an interstitial beside a vacancy. Only the nearest neighbours are listed, so longer bonds may be left out. HSE06 often makes so wide a gap too narrow, by a few tenths of an eV or, in the widest, by over 2 eV, so levels may lie further from one edge or both than is given, and one just inside the true gap may be missed. The edges' error also passes into the formation energies of charged states, and of those with a shallow or localised carrier.", "The remaining notes are on the crystal's structure and ground state.", "The crystal lies 10 meV per atom above another structure of this formula, one from the Materials Project in space group P2_1/m."]}, "run_times": {"this_property": ["Our DFT code, r²SCAN single point (56 atoms, 18 k-points): 10 s on 16 vCPUs (AMD EPYC).", "Our DFT code, HSE06 single point with band energies (56 atoms, 8 k-points, bands at 2 k-points): 3.9 min on 16 vCPUs (AMD EPYC).", "Our DFT code, r²SCAN single point with band energies (56 atoms, 36 k-points, bands at 4 k-points): 15 s on 16 vCPUs (AMD EPYC).", "Our DFT code, r²SCAN DFPT Γ-point phonons, permittivity and Born charges with their ground state (56 atoms, 18 k-points, further k-points of its own for the field's response): 2.3 min on 16 vCPUs (AMD EPYC).", "pydefect, finite-size charge corrections, 11 runs: 2 to 3 s each on 4 vCPUs, summing to 28 s.", "Its runs, timed or not, include those on the perfect crystal, and any on an element, but not those behind its hull of competing phases."]}}